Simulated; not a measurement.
{"formula": "AgPS4", "space_group": "P-1", "property": "Bader charges", "method": {"name": "r²SCAN+rVV10, with Bader's analysis of the density", "program": "our DFT code", "known_error": "In our tests on over 100 crystals, our DFT code's and VASP's mean charges of an element differed by 0.01 e in the median, and by about 0.3 e at most, in perchlorates, where our DFT code's match a calculation with all the electrons."}, "notes": ["A Bader charge is not an oxidation state: in a salt it's usually smaller, and in an alloy it also counts how the atoms share the space.", "Our own script averages the atoms' charges, and gives any maximum of the density on a bond between two like atoms of a non-metal or metalloid to those atoms.", "The remaining notes are on the crystal's structure and ground state.", "r²SCAN+rVV10 puts Cu's and Ag's filled d levels too high, so such a compound's gap is typically 0.6 to 1.1 eV too narrow, and can close."], "caution": "The crystal's structure or ground state is in some doubt; see the notes after the results.", "structure": {"cell": {"a": 5.799, "b": 6.93, "c": 7.832, "alpha": 80.51, "beta": 91.74, "gamma": 81.06}, "sites": [["Ag", "1a", 0, 0, 0], ["Ag", "1h", 0.5, 0.5, 0.5], ["P", "2i", 0.212, 0.7378, 0.7413], ["S", "2i", 0.098, 0.257, 0.1438], ["S", "2i", 0.1843, 0.768, 0.4775], ["S", "2i", 0.332, 0.9678, 0.8293], ["S", "2i", 0.4333, 0.472, 0.8]], "relaxed_in": "r²SCAN+rVV10", "starting_structure": "a calculated one from the Alexandria database"}, "values": {"mean_charges_e": {"Ag": 0.62, "P": 1.69, "S": -0.58}, "mean_basin_volumes_Å3": {"Ag": 21.5, "P": 10.1, "S": 29.9}}, "ground_state": {"method": "r²SCAN+rVV10", "program": "our DFT code", "energy_above_hull_meV_per_atom": 89, "magnetic_order": "none"}, "notes_on_the_results": {"notes": ["The remaining notes are on the crystal's structure and ground state.", "The crystal's relaxation moved far from the starting structure."]}, "run_times": {"this_property": ["Our DFT code, r²SCAN+rVV10 single point with Bader charges (12 atoms, 144 k-points): 17 s on 16 vCPUs (AMD EPYC)."]}}